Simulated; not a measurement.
{"film": "amorphous In–Zn oxide (In:Zn = 2:1)", "defect": "one added H", "series": "Added H atoms in amorphous In–Zn oxide (In:Zn = 2:1), from site to site", "method": "Plane-wave PAW DFT in our DFT code, at the one k-point (¼, ¼, ¼) and at the film's own fixed lattice. r²SCAN found the structures, with the middle of a smooth cutoff at 330 eV in the searches and then at 540 eV. HSE06, DD-PBE0 and HISS are single points at those structures, at 510 eV. DD-PBE0 has 1/ε∞ = 0.246 of exact exchange, by the film's calculated ε∞, and HISS is a double range-separated hybrid. An even number of electrons was relaxed without spin, and then tested for a lower magnetic state in r²SCAN, but in the hybrids only at saddles with a narrow gap. \"HSE06, relaxed\" is no single point, but has each structure converged again in HSE06. At each charge DFT relaxed starting structures about the site, and for a full shell that stayed there a learned potential proposed more. The lowest form at the site was taken, which needn't be the lowest in the cell. Where hops were searched, it then settled, step by step, into any lower minimum that it reaches with its electrons kept, either over less than 0.2 eV or, if that minimum is no hop away, by a way no higher than its lowest hop. Values are for the settled form unless they say otherwise. H was searched throughout one sphere, of radius 3.5 Å about an O, so its forms lie at different places. At +1 it's a hydroxyl. At −1 it was searched as H⁻ on metal, and separately as a hydroxyl beside two electrons that metals trap within 4.2 Å of the H, and a level takes the lower of those in each method unless it says otherwise. That second search mostly began by drawing two metals together as the O between them made way. It had no learned potential, hops or settling, so how fast its form arises is unknown, and charge 0 wasn't started from it. A formation energy has the Fermi level at the conduction edge, counts O from ½O₂ and H from ½H₂ at rest, and has Kumagai and Oba's correction for a charge's images. A level (q/q′) is the Fermi level at which those charges tie. Levels are counted from the same method's conduction edge in the perfect cell, with its atoms at rest, so a negative one is in the gap and a positive one in the band. That edge is at Γ, from a 2×2×2 mesh. Electrons that spread over more than a quarter of the atoms are the band's, and give no value. Atoms' shares and charges, lengths and harmonic wavenumbers are r²SCAN's. A free energy adds the ideal gas and three modes for each atom that comes or goes, and no other change in the film's vibrations or edges. To see whether the glass itself had relaxed, each full shell's form was undone, with any missing O put back in the best of up to 25 holes. A form one hop away wasn't, and may include such a gain. It's the end of one of the lowest few hops, and others may end lower. In, Ga and Zn count as bonded to O within 2.65, 2.35 and 2.5 Å, and to H within 2.45, 2.2 and 2.25. A bond to O is broken or made if it passes that by 0.15 Å on both sides. Coordinates are in Å from the O, the vacant site, the H or the middle of two H.", "film's_making": "The film is modelled by 8 cubic, periodic and stoichiometric cells of 168 atoms, with no surface and no hydrogen of their own. A learned potential cooled each from a melt, at 30 K/ps from 1,900 to 700 K, at no pressure. Most compositions were cooled more slowly, but those like this one then tend to crystallise. r²SCAN relaxed the cells to zero pressure, though a cube keeps a shear stress of about 1 GPa, and aged them: it put a vacancy (neutral, and +2) or a proton at each O, or a hydride beside each metal atom, relaxed, undid that and relaxed again, and kept any form that was over 0.04 eV lower with no O–O or metal–metal bond. A wider search can still find lower ones. A sputtered or ALD film isn't made so, and its structure may differ.", "known_errors": "At 34 sites r²SCAN's search was repeated with twice the effort and another seed. Of their 60 forms, 49 kept their energy within 0.05 eV. Seven came out lower, by up to 0.4 eV (about 30% of r²SCAN's gap), and four higher, by up to 0.75. Forms in five compositions were relaxed again in cells eight times as large, in r²SCAN at the lower cutoff and with no new search. Some bare vacancies then gave their electrons to the band, and fell by 0.4 to 1.5 eV (30% of r²SCAN's gap or more), so the small cell can hold forms that a film wouldn't. They were all three neutral ones whose filled level lay within 0.3 eV of the conduction edge, three of 13 from there to 0.7, and seven of nine at +1 within 0.6, but none of 13 deeper forms. With electrons kept at the defect, 39 levels moved by 0.05 eV (root mean square; 4% of that gap), and 81 formation energies by 0.06, but 20 others, in which more than five atoms move over 0.5 Å, by 0.18 (15%). At the same structures, 16 r²SCAN levels differed in VASP by 0.04 eV, and 40 formation energies by 0.07 (root mean squares; 3 and 5% of the gap). From each method's conduction edge, 29 levels lay on average 0.57 eV higher in r²SCAN than in the RPA with G₀W₀'s edge, and 0.40 higher in HSE06 (19 and 14% of G₀W₀'s gap). DD-PBE0's and HISS's differed from the RPA's by 2 and 5% of it (root mean squares), though their gaps are 17% wider. Those tests were made before the hydroxyl was searched at −1. With about twice the starts its energy stayed within 0.05 eV at 17 of 24 sites, fell at six, by up to 0.3 eV (about 25% of r²SCAN's gap), and rose at one, by 0.4. A site then also starts from the whole cell's other minima, which lowered about one in eight, by a median of 0.3 eV and up to 1.2. Others may be missed by as much. In cells eight times as large, 20 forms with two electrons trapped beside one H were relaxed again too. Five of the nine whose filled level lay over r²SCAN's conduction edge or within 0.3 eV of it gave them to the band, but none of 11 deeper ones. With their electrons kept, their levels moved by 0.05 eV (root mean square; 3% of r²SCAN's gap). With the hydroxyl, 13 r²SCAN levels differed in VASP by 0.02 eV (2% of the gap), and 11 lay on average 0.57 eV over the RPA's, HSE06's 0.36 over, DD-PBE0's 0.04 under and HISS's 0.06 over (19, 12, 1 and 2% of G₀W₀'s gap). The correction for images puts its whole charge at the H, which by a model of two point charges lowers its level by about 0.02 eV.", "lab_check": "We found no measured thermodynamic level or formation energy of this defect in an amorphous film, so those and their trends with composition are unchecked. r²SCAN and HSE06 make H a shallow donor in crystalline ZnO, In₂O₃ and β-Ga₂O₃, as H or muonium is observed to be, while DD-PBE0 and HISS put its (+1/−1) level 0.3 eV under β-Ga₂O₃'s conduction edge. In dense amorphous InGaZnO₄ each method makes the lowest H⁺ stabler than the lowest H⁻ up to the conduction edge, in all eight cells, and in HSE06 no neutral atom was stable at any of 58 sites, as measured carriers and muons imply. A hydroxyl beside two trapped electrons, which was searched after that check, is stabler than the cell's lowest H⁺ at the edge in one of them in DD-PBE0 and HISS, and in none in r²SCAN or HSE06. With no bar set, H⁻'s filled level there (at the 50 or so sites where it stood out from the valence band) was on average 27% shallower in HSE06 than a measured state that grows with H but may be OH's, and 3 to 6% deeper in HISS and DD-PBE0. Five of hydrogen's harmonic wavenumbers in crystalline ZnO and In₂O₃ were 5.3% from measured ones in r²SCAN (root mean square, with the stretches' anharmonicity taken out), which just misses our bar of 5%. HSE06's gap of amorphous InGaZnO₄ is 21% under measured ones, and DD-PBE0's and HISS's are 8 to 9% over.", "cell": {"atoms": "In48 Zn24 O96", "side_Å": 13.03, "film's_density_g/cm³": 6.48}, "site": "cell 3, site 147, an O that was chosen at random, apart from its cell's others", "cell's_gap_eV": {"r²SCAN": 0.89, "HSE06": 1.87, "DD-PBE0": 2.52, "HISS": 2.75, "HSE06, relaxed": 1.94}, "calculated_static_permittivity_in_the_correction": 14.2, "charges": [{"charge": "+1", "starting_structures": "52, of which 12 went to another place or bonding", "hydrogen_is": "a hydroxyl", "hydrogen": [{"nearest_O_Å": 0.975, "next_O_Å": 2.02, "between_those_O_Å": 2.67, "nearest_O's_metals": "Zn at 1.96 Å (4 O), In at 2.30 Å (6 O), In at 2.30 Å (5 O)", "Bader_charge_e": 0.6}], "from_the_chosen_site_Å": 3.48, "film's_change": {"furthest_move": "Zn by 1.00 Å", "move_over_0.5_Å": "1 Zn, 1 In and 1 O", "bonds_broken": "1 In–O and 1 Zn–O", "bonds_made": "2 In–O and 1 Zn–O"}, "atoms_within_3.5_Å_xyz": "H 0.00 0.00 0.00; O -0.79 0.57 0.10; O 1.53 0.01 1.32; O 0.21 -2.45 -0.14; In -0.15 1.37 2.16; Zn -2.61 -0.04 -0.27; In 0.67 -1.78 1.86; In -0.77 2.03 -1.67; O 1.58 -1.03 -2.16; O 1.32 2.26 -1.36; In -0.48 -1.60 -2.44; O -1.28 0.33 -2.67; O -0.70 -0.58 3.04; Zn 2.35 0.80 -2.02; O -0.39 3.21 1.06", "H's_wavenumbers_cm⁻¹": [3561, 920, 717], "formation_energy_eV": {"r²SCAN": -1.25, "HSE06": -1.17, "DD-PBE0": -0.89, "HISS": -0.93, "HSE06, relaxed": -1.15}, "of_which_the_images'_correction_in_r²SCAN_eV": 0.07, "a_lower_form_one_hop_away": {"hop": "the proton moves to another O", "barrier_in_r²SCAN_eV": 0.25, "formation_energy_eV": {"r²SCAN": -1.43, "HSE06": -1.32, "DD-PBE0": -1.04, "HISS": -1.05, "HSE06, relaxed": -1.3}}, "to_add_for_a_free_energy_eV": {"for its H, against 0.05 bar of H₂": {"100 °C": 0.44}}}, {"charge": "0", "searched_without": "any start from the hydroxyl beside trapped electrons, which with one electron may be a form too, and the lowest", "starting_structures": "2, of which 2 gave electrons to the conduction band", "no_form": "r²SCAN found none here, and the hybrids weren't tried."}, {"charge": "−1", "searched_as": "H⁻ on metal", "starting_structures": "45, of which 5 went to another place or bonding and 14 gave electrons to the conduction band", "hydrogen_is": "H on metal", "hydrogen": [{"nearest_O_Å": 2.25, "its_metals": "In at 1.73 Å (5 O), Zn at 1.82 Å (3 O), In at 2.11 Å (6 O)", "Bader_charge_e": -0.4}], "from_the_chosen_site_Å": 2.08, "film's_change": {"furthest_move": "O by 0.36 Å"}, "atoms_within_3.5_Å_xyz": "H 0.00 0.00 0.00; In 0.63 -1.49 -0.60; Zn -1.59 0.08 0.87; In 0.25 1.89 -0.91; O -0.84 1.86 0.94; O 0.93 0.03 2.20; O -1.86 -1.63 0.04; O 1.01 0.29 -2.25; O 2.18 1.50 0.10; O -1.90 1.43 -1.65; O 2.70 -1.20 -0.26; O 0.52 -2.90 1.27; In 2.96 -0.02 1.55; In 0.44 2.04 2.73", "H's_wavenumbers_cm⁻¹": [1832, 1062, 575], "highest_filled_Kohn–Sham_level_with_over_8%_on_H,_where_near_or_over_the_valence_edge_eV": {"r²SCAN": -0.5, "HSE06": -1.33, "DD-PBE0": -1.97, "HISS": -2.08, "HSE06, relaxed": -1.42}, "formation_energy_eV": {"r²SCAN": 1.8, "HSE06": 1.59, "DD-PBE0": 1.31, "HISS": 1.14, "HSE06, relaxed": 1.55}, "of_which_the_images'_correction_in_r²SCAN_eV": 0.1, "to_add_for_a_free_energy_eV": {"for its H, against 0.05 bar of H₂": {"100 °C": 0.33}}}, {"charge": "−1", "searched_as": "a hydroxyl beside two trapped electrons", "starting_structures": "102, of which 78 gave electrons to the conduction band, 6 went to another place or bonding and 3 trapped their charge elsewhere in the film. The structure given was relaxed from a minimum of another search in this cell", "hydrogen_is": "a hydroxyl", "hydrogen": [{"nearest_O_Å": 0.973, "next_O_Å": 1.97, "between_those_O_Å": 2.94, "nearest_O's_metals": "In at 2.10 Å (5 O), In at 2.24 Å (7 O), In at 2.25 Å (5 O)", "Bader_charge_e": 0.59}], "trapped_electrons": {"of_the_highest_filled_level": "In with 4 O has 20% (and gains 0.63 e), In with 5 O has 14% (and gains 0.38 e)", "closest_of_those_metals": "In–In at 3.00 Å, against 3.69 in the perfect film"}, "from_the_chosen_site_Å": 3.5, "film's_change": {"furthest_move": "O by 1.54 Å", "move_over_0.5_Å": "4 O and 3 In", "bonds_broken": "5 In–O", "bonds_made": "6 In–O and 1 Zn–O"}, "atoms_within_3.5_Å_xyz": "H 0.00 0.00 0.00; O -0.37 0.10 0.89; O 0.85 -0.40 -1.73; O 1.21 1.84 -0.21; O -0.99 -2.18 -0.05; O -1.90 0.46 -1.61; In 2.49 -0.03 -0.47; In -2.49 -0.35 0.36; In -0.20 1.68 -1.91; In 0.17 1.97 1.67; Zn 0.29 -2.25 -1.46; In -0.23 -1.89 1.92; O -2.69 1.82 0.91; O -2.21 -1.20 2.33; O 3.11 -0.67 1.38", "H's_wavenumbers_cm⁻¹": [3540, 923, 906], "trapped_electrons'_Kohn–Sham_level_eV": {"r²SCAN": 0.02, "HSE06": -0.48, "DD-PBE0": -1.09, "HISS": -0.95, "HSE06, relaxed": -0.64}, "formation_energy_eV": {"r²SCAN": 1.87, "HSE06": 1.74, "DD-PBE0": 1.45, "HISS": 1.67, "HSE06, relaxed": 1.68}, "of_which_the_images'_correction_in_r²SCAN_eV": 0.13, "relaxed_at_+1,_in_r²SCAN_at_the_lower_cutoff": {"over_the_form_given_at_+1_eV": 0.87, "film's_furthest_atom_from_its_first_place_Å": 0.76}}], "level_(+1/−1)_from_the_conduction_edge_eV": {"r²SCAN": 1.53, "HSE06": 1.38, "DD-PBE0": 1.1, "HISS": 1.03, "HSE06, relaxed": 1.35}, "that_level_with_each_form_at_−1_eV": {"searched as H⁻ on metal": {"r²SCAN": 1.53, "HSE06": 1.38, "DD-PBE0": 1.1, "HISS": 1.03, "HSE06, relaxed": 1.35}, "searched as a hydroxyl beside two trapped electrons": {"r²SCAN": 1.56, "HSE06": 1.46, "DD-PBE0": 1.17, "HISS": 1.3, "HSE06, relaxed": 1.41}}, "that_level_with_the_lower_forms_one_hop_away_eV": {"r²SCAN": 1.62, "HSE06": 1.46, "DD-PBE0": 1.17, "HISS": 1.09, "HSE06, relaxed": 1.42}, "stable_charge_at_the_conduction_edge,_before_any_hop": {"r²SCAN": "+1", "HSE06": "+1", "DD-PBE0": "+1", "HISS": "+1", "HSE06, relaxed": "+1"}, "those_methods_agree_on_it": true, "notes": ["At charge +1, the film doesn't go back once the defect is undone, but in r²SCAN stays 0.18 eV over where it began.", "In the second form at −1, in r²SCAN, the highest filled level lies over the conduction edge or within 0.3 eV of it, so in a larger cell the band may take its electrons.", "In the second form at −1, the film doesn't go back once the defect is undone, but in r²SCAN stays 0.05 eV over where it began."], "note_on_the_runs": "A run of rough relaxations has up to four, with the time of all and the steps of the longest.", "run_times": ["rough r²SCAN relaxations of a search, in our DFT code, 58 runs (168 to 169 atoms): 53 to 2,321 s each on 4 vCPUs (AMD EPYC, Intel Xeon).", "relaxations with a learned potential, and not DFT, 2 runs (169 atoms): 6 s each on one shared H100.", "r²SCAN relaxation and single point, in our DFT code, 6 runs (168 to 169 atoms): 150 to 264 s each on 8 vCPUs (AMD EPYC).", "single points in HSE06, DD-PBE0, HISS, with the search for lower states, in our DFT code, 3 runs (168 to 169 atoms): 38 to 71 s each on one H200.", "HSE06 relaxation and single point, in our DFT code, 3 runs (168 to 169 atoms): 20 to 24 s each on one H200.", "r²SCAN force constants by finite differences, in our DFT code, 3 runs (169 atoms): 153 to 405 s each on 8 vCPUs (AMD EPYC).", "rough r²SCAN relaxations of a search, in our DFT code, 2 runs (169 atoms): 81 to 196 s each on 8 vCPUs (AMD EPYC).", "the molecule H₂ in each method, in our DFT code (2 atoms): 141 s on 8 vCPUs (AMD EPYC).", "single points in HSE06, DD-PBE0, HISS, with the search for lower states, in our DFT code (169 atoms): 49 s on one H100.", "HSE06 relaxation and single point, in our DFT code (169 atoms): 22 s on one H100.", "single points in r²SCAN, HSE06, DD-PBE0, HISS, with the search for lower states, in our DFT code (168 atoms): 136 s on one H200.", "single points in HSE06, with the search for lower states, in our DFT code (168 atoms): 44 s on one H200."]}